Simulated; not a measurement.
{"formula": "Y5Ru2O12", "space_group": "C2/m", "property": "dielectric response", "method": {"name": "r²SCAN finite displacements for the vibrations and the Born charges, by forces and Berry phases, and HSE06 perturbation theory for the electronic permittivity, at 0 K, in its magnetic order and averaged over that order's domains", "program": "dft", "known_error": "In our tests of this method on magnetic insulators in which HSE06 gave a value, most of them with a U, the electronic permittivity was typically 5% from the measured one (12 crystals, whose mean errors reached 10%), and the static one typically 7% (15, many measured at room temperature, whose mean errors reached 21%), but no tested crystal had a moment on a 4d or 5d metal."}, "notes": ["Perturbation theory here doesn't take r²SCAN with spin, so the electronic permittivity is HSE06's, on the same structure.", "The indices and the reflectance, at normal incidence, hold well below the gap and above the vibrations, and the polarisability is by Clausius and Mossotti's relation. A single permittivity is a mean over directions, and the single index and the reflectance follow from the mean electronic permittivity. The principal indices are listed lowest first, and the birefringence is their spread.", "Tensors have x along a and y in the plane of a and b, and a Born tensor is that of the atom at its site's listed position, with a row for each direction of the field. An element's sites are numbered in the structure's order.", "The listed frequencies are harmonic, at Γ and transverse, with each degenerate set given once. Stability away from Γ wasn't calculated.", "The remaining notes are on the crystal's structure and ground state.", "r²SCAN can choose the wrong magnetic order, or give one to a crystal that really has none."], "caution": "Some of these results are doubtful; see the notes after them.", "values": {"static_permittivity": 15.0, "electronic_permittivity": 5.27, "ionic_permittivity": 9.74, "refractive_index": 2.29, "principal_refractive_indices": [1.979, 2.178, 2.672], "birefringence": 0.693, "reflectance_below_the_gap": 0.154, "electronic_polarisability_Å3_per_formula_unit": 34.9, "static_permittivity_tensor": [[15.2, 0, 1.1], [0, 17.5, 0], [1.1, 0, 12.3]], "electronic_permittivity_tensor": [[4.66, 0, 0.24], [0, 7.14, 0], [0.24, 0, 3.99]], "born_charges_e": [{"site": "Y1", "mean": 4.4, "tensor": [[4.74, 0, -0.1], [0, 3.47, 0], [-0.08, 0, 4.99]]}, {"site": "Y2", "mean": 3.65, "tensor": [[3.07, 0, 0.76], [0, 3.86, 0], [0.16, 0, 4.01]]}, {"site": "Y3", "mean": 4.02, "tensor": [[4.8, 0, -0.53], [0, 3.7, 0], [-0.15, 0, 3.57]]}, {"site": "Ru", "mean": 4.23, "tensor": [[5.02, 0, 0.76], [0, 5.02, 0], [0.88, 0, 2.64]]}, {"site": "O1", "mean": -1.62, "tensor": [[-1.05, 0, 0.59], [0, -1.12, 0], [0.57, 0, -2.68]]}, {"site": "O2", "mean": -2.58, "tensor": [[-2.0, 0, 0.03], [0, -4.12, 0], [-0.03, 0, -1.63]]}, {"site": "O3", "mean": -2.54, "tensor": [[-2.45, -0.13, -0.19], [-0.22, -2.7, -0.14], [0.05, -0.09, -2.48]]}, {"site": "O4", "mean": -2.41, "tensor": [[-3.66, 0.16, -0.59], [-0.13, -1.84, -0.03], [-0.74, 0.05, -1.73]]}], "infrared_active_frequencies_cm-1": [109, 120, 153, 159, 182, 182, 203, 228, 256, 288, 297, 303, 322, 329, 332, 350, 354, 407, 421, 453, 483, 487, 490, 560, 611, 636, 666], "permittivity_that_each_adds": [0.34, 0.18, 0.41, 0.04, 0.0, 0.14, 0.13, 0.54, 1.14, 0.04, 0.17, 0.01, 1.42, 0.75, 1.3, 0.7, 0.01, 0.55, 0.42, 0.04, 0.0, 0.61, 0.2, 0.08, 0.33, 0.01, 0.15], "other_optical_frequencies_cm-1": [143, 145, 175, 191, 193, 206, 215, 253, 256, 303, 311, 336, 337, 362, 378, 385, 403, 449, 459, 465, 503, 507, 512, 529, 609, 684, 733], "highest_polar_longitudinal_frequency_cm-1": 750}, "structure": {"cell": {"a": 12.305, "b": 5.788, "c": 7.322, "beta": 107.5}, "sites": [["Y", "2a", 0, 0, 0], ["Y", "4i", 0.303, 0, 0.1401], ["Y", "4i", 0.3103, 0, 0.6714], ["Ru", "4h", 0, 0.2357, 0.5], ["O", "4i", -0.0001, 0, 0.3069], ["O", "4i", 0.4994, 0, 0.3182], ["O", "8j", 0.1534, 0.2509, 0.0746], ["O", "8j", 0.1637, 0.2581, 0.5825]], "relaxed_in": "r²SCAN", "starting_structure": "a calculated one from the Open Quantum Materials Database"}, "ground_state": {"method": "r²SCAN", "program": "dft", "energy_above_hull_meV_per_atom": 0, "magnetic_order": "antiferromagnetic"}, "notes_on_the_results": {"notes": ["Of the 9.74 that the ions add to the mean permittivity, 1.42 comes from the vibration at 322 cm⁻¹ (kinetic energy 85% O), 1.30 from that at 332 cm⁻¹ (83% O) and 1.14 from that at 256 cm⁻¹ (77% Y and 17% O). The lowest vibration that adds 0.1 or more is at 109 cm⁻¹ (44% Ru, 39% Y and 17% O), and adds 0.34. The polar vibrations' mean frequency, weighted by what each adds and taken over inverse squares, is 257 cm⁻¹.", "The lowest optical vibration's kinetic energy is 44% Ru, 39% Y and 17% O, and the highest one's 99% O.", "Where the gap without exact exchange is narrow or closed, as it is here, HSE06's electronic permittivity can be far off.", "Whether it has a gap depends on its magnetic state, since it is a metal in at least one other that was tried.", "The structure's symmetry forbids piezoelectricity.", "For comparison, the crystal was relaxed again and calculated wholly in PBEsol, with a U of 3.5 eV on Ru. Its volume there is 1.6% smaller. That gives a mean electronic permittivity of 6.83 and a static one of 18.6, with the lowest vibration at 106 cm⁻¹. That relaxation, and any run in PBEsol with phonons or Berry phases, count in this record's times, but not in its values.", "The remaining notes are on the crystal's structure and ground state.", "Without a U, the gap in r²SCAN of a compound with moments on an open d shell can be several times too narrow.", "The ground state leaves out spin–orbit coupling, which is strong on Ru, and can change or remove the moments, and with them the order and any gap."]}, "run_times": {"this_property": ["r²SCAN finite-difference Γ-point phonons with their ground state (38 atoms, 60 k-points, spin-polarised): 2.4 h on 16 vCPUs (AMD EPYC).", "r²SCAN single point with Berry-phase polarisation, 58 runs (38 atoms, 120 k-points, spin-polarised): 6.4 to 11 min each on 16 vCPUs (AMD EPYC), summing to 8.1 h.", "HSE06 single point (38 atoms, 18 k-points, spin-polarised): 95 s on 16 vCPUs (AMD EPYC).", "HSE06 DFPT permittivity and Born charges with their ground state (38 atoms, 18 k-points, spin-polarised): 93 min on 32 vCPUs (AMD EPYC).", "PBEsol+U single point, 2 runs (38 atoms, spin-polarised): 15 s (24 k-points) and 44 s (90 k-points) on 16 vCPUs (AMD EPYC).", "PBEsol+U relaxation (38 atoms, 24 k-points, spin-polarised, 7 steps): 32 s on 16 vCPUs (AMD EPYC).", "PBEsol+U single point with band energies, 2 runs (38 atoms, 90 k-points, spin-polarised): 45 s (bands at 53 k-points) and 90 s (bands at 105 k-points) on 16 vCPUs (AMD EPYC).", "PBEsol+U DFPT Γ-point phonons, permittivity and Born charges with their ground state (38 atoms, 60 k-points, 96-point k-mesh for the field's response in a reduced basis, spin-polarised): 2.7 h on 32 vCPUs (AMD EPYC).", "Together these used 305 vCPU-hours."]}}